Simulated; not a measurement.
{"formula": "Ra3MnO5", "space_group": "I4/mcm", "property": "electric field gradients and quadrupole couplings", "method": {"name": "r²SCAN+U (U = 1.7 eV on Mn)", "program": "dft", "known_error": "In our tests on 74 crystals, none a known magnet or with a U, 83 quadrupole couplings lay typically 10% from the measured ones, but small ones can be far off, and in four salts with nearly degenerate d orbitals Fe's Mössbauer splittings were mostly 1.6 to 3 times too large."}, "notes": ["The gradients are for atoms at rest. Vzz is the tensor's principal value of largest size. A coupling is the size of eQVzz/h, for the isotope's tabulated quadrupole moment Q (Stone, IAEA, INDC(NDS)-0833, 2021). A site's number counts its element's sites in the structure's order.", "We haven't compared a gradient at Ra1 and Ra2 with measurement, so the known error doesn't cover it.", "The gradients are those of the magnetic state, whose order, uneven filling of the orbitals or slight distortion can give a site a gradient or an asymmetry that the structure's symmetry forbids. Where it makes a site's atoms differ, the largest is given. An NQR line leaves out the hyperfine field of that order, which would split it.", "The values leave out spin–orbit coupling.", "The remaining notes are on the crystal's structure and ground state.", "Nearly all the compounds of Ra from which the hull is built are copies of like elements' compounds, so a missing competing phase is likelier than usual.", "In our tests on oxides, the gap in r²SCAN with a U missed measured ones by 0.5 eV on average, and was about as often too wide as too narrow.", "r²SCAN+U can choose the wrong magnetic order, or give one to a crystal that really has none."], "caution": "Some of these results are doubtful; see the notes after them.", "structure": {"cell": {"a": 7.462, "c": 12.147}, "sites": [["Ra", "4a", 0, 0, 0.25], ["Ra", "8h", 0.179, 0.679, 0], ["Mn", "4b", 0, 0.5, 0.25], ["O", "4c", 0, 0, 0], ["O", "16l", 0.1271, 0.6271, 0.3463]], "relaxed_in": "r²SCAN+U (U = 1.7 eV on Mn)", "starting_structure": "a guess, made by putting other elements into another crystal's structure, with its cell estimated from like compounds, by learned potentials and a fit to DFT's volumes"}, "values": {"sites": {"Ra1": {"Vzz_1e21_V_per_m2": -14.4, "asymmetry": 0.0}, "Ra2": {"Vzz_1e21_V_per_m2": -32.5, "asymmetry": 0.27}, "Mn": {"Vzz_1e21_V_per_m2": 0.8, "asymmetry": 0.0, "Vzz_axis": "along c", "isotope": "55Mn", "quadrupole_coupling_size_MHz": 6.35, "highest_NQR_line_MHz": 1.9}, "O1": {"Vzz_1e21_V_per_m2": 3.24, "asymmetry": 0.0, "isotope": "17O", "quadrupole_coupling_size_MHz": 2.0, "highest_NQR_line_MHz": 0.601}, "O2": {"Vzz_1e21_V_per_m2": 5.01, "asymmetry": 0.89, "isotope": "17O", "quadrupole_coupling_size_MHz": 3.1, "highest_NQR_line_MHz": 0.836}}}, "ground_state": {"method": "r²SCAN+U", "program": "dft", "energy_above_hull_meV_per_atom": 34, "magnetic_order": "antiferromagnetic"}, "notes_on_the_results": {"notes": ["By Löwdin's projections, Mn's d orbitals hold 5.11 electrons, and dxy + dx²−y² − (dxz + dyz)/2 − dz² is +0.38, with z along the axis of Vzz. These counts move charge from anions to cations, so they compare only between sites with like neighbours, and to about 0.03 electron. A positive imbalance makes Vzz more positive, but uneven p orbitals, which aren't counted, often outweigh it.", "Where the asymmetry is near 1, Vzz's sign and axis say little.", "The remaining notes are on the crystal's structure and ground state.", "The electrons with a U may settle in several states, and this is the lowest that a search found in this cell."]}, "run_times": {"this_property": ["r²SCAN+U single point with electric field gradients (18 atoms, 5×5×5 k-mesh, spin-polarised): 54 s on 16 vCPUs (Intel Xeon).", "r²SCAN+U single point (18 atoms, 5×5×5 k-mesh, spin-polarised): 73 s on 16 vCPUs (Intel Xeon).", "Together these used 34 vCPU-minutes."]}}